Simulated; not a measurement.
{"formula": "C3H2CuN7", "space_group": "P2_1/c", "property": "Bader charges", "method": {"name": "r²SCAN+rVV10, with Bader's analysis of the density", "program": "our DFT code", "known_error": "In our tests on over 100 crystals, our DFT code's and VASP's mean charges of an element differed by 0.01 e in the median, and by about 0.3 e at most, in perchlorates, where our DFT code's match a calculation with all the electrons."}, "notes": ["Sites are numbered by element in the order of the structure's list, and are given only where an element's atoms differ by 0.05 e or more.", "A Bader charge is not an oxidation state: in a salt it's usually smaller, and in an alloy it also counts how the atoms share the space.", "Our own script averages the atoms' charges, and gives any maximum of the density on a bond between two like atoms of a non-metal or metalloid to those atoms.", "The remaining notes are on the crystal's structure and ground state.", "The gap in r²SCAN+rVV10 is typically 20 to 30% too narrow, by our tests."], "values": {"mean_charges_e": {"Cu": 0.8, "C": 1.08, "N": -0.68, "H": 0.37}, "charges_of_unlike_sites_e": {"N1": -0.21, "N2": -0.21, "N3": -0.75, "N4": -0.69, "N5": -0.76, "N6": -0.89, "N7": -1.28, "H1": 0.18, "H2": 0.56}, "mean_basin_volumes_Å3": {"Cu": 13.8, "C": 7.0, "N": 12.1, "H": 3.8}}, "structure": {"cell": {"a": 8.326, "b": 9.816, "c": 6.521, "beta": 106.11}, "sites": [["Cu", "4e", 0.0905, 0.1679, 0.0682], ["C", "4e", 0.2016, 0.5002, 0.9769], ["C", "4e", 0.3241, 0.094, 0.6015], ["C", "4e", 0.4454, 0.6639, 0.6997], ["N", "4e", 0.0248, 0.5995, 0.723], ["N", "4e", 0.0581, 0.6789, 0.8938], ["N", "4e", 0.1144, 0.0154, 0.2717], ["N", "4e", 0.1701, 0.6196, 0.0547], ["N", "4e", 0.3066, 0.2289, 0.6039], ["N", "4e", 0.4567, 0.2287, 0.2294], ["N", "4e", 0.4745, 0.05, 0.7239], ["H", "4e", 0.3196, 0.6717, 0.5968], ["H", "4e", 0.4817, 0.1239, 0.2507]], "relaxed_in": "r²SCAN+rVV10", "starting_structure": "a measured one from the Crystallography Open Database"}, "ground_state": {"method": "r²SCAN+rVV10", "program": "our DFT code", "energy_above_hull_meV_per_atom": 245, "magnetic_order": "none"}, "notes_on_the_results": {"notes": ["The remaining notes are on the crystal's structure and ground state.", "Its volume ends 6% smaller than in the measured structure from which it began. The calculation leaves out thermal and zero-point expansion."]}, "run_times": {"this_property": ["Our DFT code, r²SCAN+rVV10 single point with Bader charges (52 atoms, 80 k-points): 48 s on 16 vCPUs (AMD EPYC)."]}}